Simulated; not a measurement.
{"formula": "CeGeI6", "space_group": "C2/m", "property": "electric field gradients and quadrupole couplings", "method": {"name": "r²SCAN+rVV10", "program": "dft", "known_error": "In our tests on 74 crystals, 83 quadrupole couplings of various elements lay typically 10% from the measured ones, and within 25% four times in five, though small ones can be far off."}, "notes": ["The gradients are for atoms at rest. Vzz is the tensor's principal value of largest size. A coupling is the size of eQVzz/h, for the isotope's tabulated quadrupole moment Q (Stone, IAEA, INDC(NDS)-0833, 2021). A site's number counts its element's sites in the structure's order.", "Spin–orbit coupling is left out, which can move the gradients at and beside Ce and I. In our tests it moved some heavy elements' by next to nothing, and Bi's in Bi₂Se₃ by over half.", "The remaining notes are on the crystal's structure and ground state.", "r²SCAN leaves the 4f electron of trivalent Ce at the Fermi level, which can make an insulator a metal. A partly filled 4f shell has several states in r²SCAN, and a calculation can end in one that is up to 0.1 eV per atom above the lowest."], "caution": "Some of these results are doubtful; see the notes after them.", "structure": {"cell": {"a": 7.377, "b": 12.601, "c": 7.376, "beta": 108.15}, "sites": [["Ce", "2a", 0, 0, 0], ["Ge", "2d", 0, 0.5, 0.5], ["I", "4i", 0.2509, 0, 0.7494], ["I", "8j", 0.2451, 0.3353, 0.7453]], "relaxed_in": "r²SCAN+rVV10", "starting_structure": "a calculated one from the Alexandria database"}, "values": {"sites": {"Ce": {"Vzz_1e21_V_per_m2": null}, "Ge": {"Vzz_1e21_V_per_m2": 3.93, "asymmetry": 0.42, "isotope": "73Ge", "quadrupole_coupling_size_MHz": 18.6, "highest_NQR_line_MHz": 3.06}, "I1": {"Vzz_1e21_V_per_m2": 35.5, "asymmetry": 0.07, "Vzz_axis": "along its bonds to Ce and Ge", "isotope": "127I", "quadrupole_coupling_size_MHz": 590, "highest_NQR_line_MHz": 177}, "I2": {"Vzz_1e21_V_per_m2": 23.5, "asymmetry": 0.96, "Vzz_axis": "towards a neighbouring Ge", "isotope": "127I", "quadrupole_coupling_size_MHz": 390, "highest_NQR_line_MHz": 104}}}, "ground_state": {"method": "r²SCAN+rVV10", "program": "dft", "energy_above_hull_meV_per_atom": 106, "magnetic_order": "none"}, "notes_on_the_results": {"notes": ["In 10²¹ V/m², Vzz comes out as −4.45 (asymmetry 0.24) at Ce. That isn't given as a value, since the f shell may be partly filled, and this calculation can't be relied on for which of its orbitals are filled.", "By Löwdin's projections, I1's p orbital along the axis of Vzz holds 1.53 electrons, and the two across it 1.84 each on average; I2's p orbital along the axis of Vzz holds 1.61 electrons, and the two across it 1.77 each on average. These counts move charge from anions to cations, so they compare only between sites with like neighbours, and to about 0.03 electron. In our tests such counts followed large changes of a gradient, but not always those of about 10%.", "Where the asymmetry is near 1, Vzz's sign and axis say little.", "The remaining notes are on the crystal's structure and ground state.", "At its size, the gap in r²SCAN+rVV10 is typically 20 to 40% too narrow, by our tests, and can be under half the real one.", "Its Ce comes out tetravalent, with no moment, which is doubtful in a compound without N, O, F or Cl: in our tests Ce was trivalent in all 30 such compounds that had a gap and a measured structure, though most of their formulas ask for that. So the real crystal, if it exists, may have moments on Ce, and then a narrower gap or none, whatever the method's usual error."]}, "run_times": {"this_property": ["r²SCAN+rVV10 single point with electric field gradients (8 atoms, 5×5×5 k-mesh): 2.5 min on 4 vCPUs (Intel Xeon).", "r²SCAN+rVV10 single point (8 atoms, 5×5×5 k-mesh): 2.4 min on 4 vCPUs (Intel Xeon).", "Together these used 19 vCPU-minutes."]}}